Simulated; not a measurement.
{"formula": "In2Se3", "space_group": "Imm2", "property": "point defect", "of": {"defect": "Se on In's site"}, "method": {"name": "r²SCAN+rVV10 supercell at one k-point, searched from several starting structures in PBEsol, corrected for its size, and set against HSE06's band edges", "program": "VASP 6.6.1, with our DFT code for the band edges and the permittivity, and pydefect 0.10.1 for the correction", "known_error": "This sort of defect wasn't checked systematically, but donors' levels deeper than 0.1 eV were 0.4 eV from measured ones on average, and anion vacancies' 0.6 eV, and localised holes were up to 0.8 eV too deep; formation energies were 0.5 eV off for Schottky and Frenkel pairs, nearly all in halides, and a like calculation of neutral oxygen vacancies was 0.8 eV off."}, "notes": ["Charges from +3 to −1 were calculated, in a supercell of 50 atoms whose images lie 12.3 Å apart. There, at one mean-value k-point, away from Γ, VASP relaxed 18 defect structures with PBEsol, and then, with r²SCAN+rVV10, the best at each charge that the defect held. A relaxation stops, often at its first step in the second functional, once it is predicted to gain under 4 meV more in the first or 8 meV in the second, and that gain is counted. One that runs out of steps may have up to 50 meV left. The size correction (after Kumagai and Oba) uses a static permittivity of 9.5 to 16.2 by axis."], "caution": "Some of these results are doubtful; see the notes after them.", "structure": {"cell": {"a": 4.084, "b": 12.31, "c": 5.777}, "sites": [["In", "4d", 0, 0.1584, 0], ["Se", "2a", 0, 0, 0.2767], ["Se", "4d", 0, 0.3473, 0.2102]], "relaxed_in": "r²SCAN+rVV10", "starting_structure": "a guess, made by putting other elements into another crystal's structure, and relaxing or resizing it with learned potentials"}, "values": {"host_band_gap_eV": 1.13, "stable_charges": [1, 0, -1], "transition_levels": [{"charges": "+1/0", "above_valence_band_eV": null, "below_conduction_band_eV": null}, {"charges": "0/-1", "above_valence_band_eV": 0.47, "below_conduction_band_eV": 0.66, "kind": "hole localised at the defect"}], "formation_energy_with_fermi_level_at_valence_band_top_eV": {"+1": 1.36, "0": 1.52, "-1": 2.0}, "formation_energy_with_fermi_level_in_mid_gap_eV": 1.43, "growth_for_these_energies": {"favours_the_defect": "most", "chemical_potentials_from_elements_at_0_K_eV": {"Se": 0.0, "In": -1.65}, "in_equilibrium_with": ["elemental Se"]}, "opposite_growth": {"chemical_potentials_from_elements_at_0_K_eV": {"Se": -0.57, "In": -0.8}, "in_equilibrium_with": ["solid In₁₁Se₁₆ (structure by analogy)"], "adds_to_formation_energy_eV": 1.42}, "unpaired_electrons": {"+1": 0, "0": 1, "-1": 0}, "capture_of_a_carrier": {"charge_before": 0, "captures": "electron", "zero_phonon_line_eV": 0.66, "relaxation_energy_eV": 0.43, "mean_phonon_energy_meV": 19, "huang_rhys_factor": 22.2, "classical_barrier_to_nonradiative_capture_eV": 0.03, "emission_peak_if_radiative_eV": null, "emission_width_at_300_K_eV": null}}, "ground_state": {"method": "r²SCAN+rVV10", "program": "our DFT code", "energy_above_hull_meV_per_atom": 14, "magnetic_order": "none"}, "notes_on_the_results": {"notes": ["Aligned by the mean electrostatic potential, HSE06's valence-band top lies 0.32 eV below r²SCAN+rVV10's, and its conduction-band bottom 0.19 eV above r²SCAN+rVV10's, whose gap is 0.62 eV with the supercell's settings. Unless it is said below, a deep level stays put while those edges move, so its depth changes by that edge's shift.", "The level (+1/0) isn't settled, since if the localised hole comes out too deep, it comes out too near the valence band. The crossing (+1/−1) doesn't depend on that, and lies 0.32 eV above the valence-band top. At the level (0/−1) the hole is localised on a pair of Se that were 3.54 Å apart. Its energy is taken from the orbital that it empties, in the distorted cell with that orbital filled, since r²SCAN would spread it out, and moves with the valence-band top from r²SCAN to HSE06.", "At a charge of +1, it has 4 Se at 2.34 to 2.84 Å, where In had 4 Se at 2.52 to 2.64 Å. At a charge of −1, it has 3 Se at 2.34 to 2.72 Å, where In had 4 Se at 2.52 to 2.64 Å (of which 1 Se is now 3.54 Å away), and lies 0.9 Å off the site. At a charge of 0 the defect has the localised hole. It is shared by two Se, which close from 3.54 to 3.11 Å and hold 38% and 36% of its orbital.", "At a charge of 0 the defect can capture an electron from the conduction-band bottom, which frees 0.66 eV. The atoms then move, by 4.2 amu^½ Å in mass-weighted distance, and give 0.43 eV to phonons, so the emission peaks at 0.23 eV. Of that relaxation, 0.07 eV is the correction for the cell's size, mostly for the ions' polarisation beyond it. The motion and its forces are only those within the cell. By the forces that set off that motion, the phonons' mean energy is 19 meV, and so the Huang–Rhys factor is 22. That makes the band 0.22 eV wide at half its height in the cold, and 0.36 eV at 300 K. The two states' parabolas cross 0.03 eV up, which is the classical barrier to capture without light. Any error in HSE06's gap passes into these energies. Stiff modes rule the phonons' mean energy, so the Huang–Rhys factor is a lower bound. By these energies so much of what the capture frees goes to phonons that it would hardly give light, so its peak and width are only for information. In our tests in GaN, this method's emission peaks were 0.15 to 0.9 eV too low.", "These numbers aren't settled, and are only for information. Counted from the valence-band top, the runs put the level (+1/0) at 0.16 eV.", "The charge 0 is stable by only 0.16 eV, which is within this method's error, so it may not be stable at all. Only the nearest neighbours are listed, so longer bonds may be left out.", "The remaining notes are on the crystal's structure and ground state.", "The crystal lies 14 meV per atom above another structure of this formula, one built by analogy with a form of In₂S₃, in space group I4_1/amd.", "Another structure of this formula, a measured one (COD 2106380) in space group P6_1, lies 10 meV per atom below the crystal.", "At its size, the gap in r²SCAN+rVV10 is typically 20 to 40% too narrow, by our tests, and can be under half the real one."]}, "run_times": {"this_property": ["Our DFT code, r²SCAN single point, 2 runs (5 atoms): 4 s (64 k-points) and 12 s (243 k-points) on 4 vCPUs.", "Our DFT code, r²SCAN single point with band energies, 2 runs (5 atoms, 144 k-points): 8 s (bands at 8 k-points) and 21 s (bands at 163 k-points) on 4 vCPUs.", "Our DFT code, HSE06 single point with band energies (5 atoms, 135 k-points, bands at 1 k-point): 65 s on 16 vCPUs (Intel Xeon).", "Our DFT code, r²SCAN single point with band energies (5 atoms, 135 k-points, bands at 4 k-points): 9 s on 4 vCPUs (Intel Xeon).", "Our DFT code, r²SCAN DFPT Γ-point phonons, permittivity and Born charges with their ground state (5 atoms, 243 k-points, further k-points of its own for the field's response): 67 s on 16 vCPUs (Intel Xeon).", "pydefect, finite-size charge corrections, 22 runs: 2 to 5 s each on 4 vCPUs, summing to 54 s.", "Its runs, timed or not, include those on the perfect crystal, and any on an element, but not those behind its hull of competing phases."]}}